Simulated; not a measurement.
{"formula": "BaAg2SnS4", "space_group": "I222", "property": "an insulator's gap by self-consistent GW, with excitons in the screening", "method": {"name": "QSGW with the vertex, starting from the crystal as relaxed in r²SCAN", "program": "VASP 6.6.1; our DFT code", "as_run": ["QSGW with the vertex, by VASP on top of our DFT code's G₀W₀, on the structure that r²SCAN relaxed in our DFT code, without spin–orbit coupling or phonons. Starting from HSE06, the levels and orbitals are iterated in both G and the screening, first plainly and then with the attraction between electrons and holes in the screening."], "by_quantity": ["band gap, least direct gap: QSGW with the vertex"], "in_general": "Quasiparticle self-consistent GW, with a vertex that adds the attraction between electrons and holes to its screening, and so removes most of plain QSGW's excess. A like method missed measured gaps by 0.3 eV on average over 101 crystals (Großmann and colleagues, 2025). Spin–orbit coupling and phonons, which both narrow gaps, are left out. Our DFT code calculates the first step and VASP the further cycles. Our own scripts extrapolate the first step in plane waves and k-points, add the cycles' change, corrected for their coarse mesh, and interpolate onto denser bands.", "caveats": ["The vertex's step is from 8 k-points, with 34 filled bands and 36 empty ones. The numerical error is about ±0.19 eV, its largest part from the vertex's bands and cycles."]}, "notes": ["QSGW with the vertex, by VASP on top of our DFT code's G₀W₀, on the structure that r²SCAN relaxed in our DFT code, without spin–orbit coupling or phonons. Starting from HSE06, the levels and orbitals are iterated in both G and the screening, first plainly and then with the attraction between electrons and holes in the screening.", "The attraction between electrons and holes makes the electrons screen more strongly, and that is what narrows the gap."], "values": {"band_gap_by_QSGW_with_the_vertex_in_eV": 1.86, "least_direct_gap_by_QSGW_with_the_vertex_in_eV": 2.55}, "structure": {"cell": {"a": 6.862, "b": 7.232, "c": 8.188}, "sites": [["Ag", "4i", 0, 0, 0.3134], ["Ba", "2b", 0.5, 0, 0], ["Sn", "2d", 0, 0.5, 0], ["S", "8k", 0.2031, 0.3088, 0.1701]], "relaxed_in": "r²SCAN", "starting_structure": "a measured one from the Crystallography Open Database"}, "notes_on_the_results": {"notes": ["Band gap by QSGW with the vertex: 1.86 eV, indirect, from the zone-boundary point k = (0, 0, 1) to Γ. The least direct gap is 2.55 eV, at the zone-boundary point k = (0, 0, 1). Here k is in the reciprocal axes of the conventional cell.", "Between the two edge states HSE06 gives a gap of 1.39 eV, one step of GW from it gives 1.78, QSGW gives 2.13 and QSGW with the vertex gives 1.86.", "Spin–orbit coupling changes r²SCAN's gap by under 0.02 eV, which isn't included."], "on_the_method": {"uncertainty_of_the_calculation": {"band gap": "0.19 eV"}}}, "run_times": {"this_calculation": ["Our DFT code, G₀W₀@HSE06 quasiparticle energies with their ground state, 2 runs (8 atoms, 504 bands, 100 eV screening cutoff): 25 s (32 k-points) and 1.8 min (4×4×4 k-mesh) on 16 vCPUs (AMD EPYC).", "Our DFT code, G₀W₀@r²SCAN quasiparticle energies with their ground state, 3 runs (8 atoms, 4 k-points): from 6 s (504 bands, 100 eV screening cutoff) to 18 s (1,025 bands, 165 eV screening cutoff) on 4 vCPUs (AMD EPYC), summing to 34 s.", "Our DFT code, G₀W₀@r²SCAN quasiparticle energies with their ground state (8 atoms, 4 k-points, 1,981 bands, 260 eV screening cutoff): 14 s on 16 vCPUs (AMD EPYC).", "Our DFT code, r²SCAN single point with band energies (8 atoms, 5×5×5 k-mesh, bands at 11 k-points): 8 s on 4 vCPUs (AMD EPYC).", "Our DFT code, r²SCAN+SOC single point with band energies (8 atoms, 72 k-points, with a search for the band edges over many further k-points): 13 s on 16 vCPUs (AMD EPYC)."]}}